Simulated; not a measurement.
{"material": "amorphous Zr₀.₈Dy₀.₂O₁.₉ on GaN", "family": "amorphous insulators on GaN and silicon carbide", "design": {"channel": "GaN", "host": "Zr", "guest": "Dy", "share": 0.2, "nitrogen": 0}, "what": "one periodic stack of amorphous Zr₀.₈Dy₀.₂O₁.₉ and GaN(0001), with two interfaces", "formula": "Dy8Ga120Zr32H18N120O85", "method": "Quenched from the melt with the learned potential PET-MAD, and partly relaxed in r²SCAN (our DFT code) with the channel's inner planes held. The barriers use this stack's line-up, HSE06 edges for the channel, and dielectric-dependent PBE0 edges for the vibrating glass. The channel is two mirrored halves, whose backs are capped with hydrogen and face each other across a gap.", "check_against_measurements": {"summary": "Barriers for holes were compared with 18 photoemission values from three groups, mostly of simple oxides on GaN. A change of insulator within one group's values was 0.63 eV off, against 1.03 eV for predicting no change, but among the metal oxides alone it was hardly better than predicting no change. Barriers for electrons failed the same check (1.6 eV off, no better than no change), and oxynitrides, the interface's own dipole and the other properties are unchecked.", "properties": {"barrier for holes": {"bar": "missed, with an error in a change of 0.63 eV, where 0.5 was allowed and predicting no change gives 1.03", "least_change_taken_as_resolved": "0.65 eV"}}, "failed": {"barrier for electrons": "an error in a change of 1.63 eV, against a bar of 0.50 and 1.60 for predicting no change"}}, "known_limit": "Against 12 measured cases on GaN and SiC, ten of this method's conduction edges were within about 0.8 eV, as often high as low. MgO's was about 3 eV too low, and that of an oxide of Al and Ti 1.5 eV too high. So a change in the barrier for electrons between insulators was no better than predicting none. Where our DFT code holds a lanthanide's 4f shell in the core, it uses pslibrary's PAW files with an added f projector. That projector was set by agreement with VASP, so a repeat in VASP isn't wholly independent.", "caveats": ["The learned potential treated Dy as Y. DFT has Dy with its 4f shell in the core, so the edges leave out any 4f levels.", "By our own rule, a cell is partly crystallised if its cations' strongest Bragg peak is over half a perfect crystal's. Glassy ones have 0.15 to 0.4 of it, and some lie between.", "The hybrid's gaps of these glasses can miss those of real films by about 2 eV either way. Silica's is 9.9 eV against a measured 8.9 (Afanas'ev and Stesmans, 2000), and MgO's barriers on GaN are 2.3 eV for holes and 0.1 for electrons, against a measured 1.2 and 2.8 (Supardan and colleagues, 2019)."], "against_photoemission": "This very pair wasn't compared. In the check's ZrO₂ on GaN, the insulator's conduction edge over the channel's valence edge is 0.32 eV below one group's measured value, and the barrier for holes is 0.75 eV above one group's measured value. This design may miss by another amount.", "quench_ps": 13.8, "partly_crystallised": false, "strongest_bragg_peak_of_the_cations": 0.216, "barriers_ev": {"electrons": 1.224, "holes": 1.189}, "r2scan_gap_at_one_k_point_ev": 2.196, "largest_force_left_ev_angstrom": 0.06, "structure_from_learned_potential": {"lattice_angstrom": [[9.567, 5.524, 0.0], [-9.567, 5.524, 0.0], [0.0, 0.0, 47.398]], "sites_fractional": [["Ga", 0.002, 0.5004, 0.5927], ["Ga", 0.1709, 0.8348, 0.5922], ["Ga", 0.0052, 0.9993, 0.5914], ["Ga", 0.1696, 0.3338, 0.5919], ["Ga", 0.3371, 0.6667, 0.5915], ["Ga", 0.3362, 0.1681, 0.5921], ["Ga", 0.5024, 0.4992, 0.5913], ["Ga", 0.6731, 0.8352, 0.5921], ["Ga", 0.5082, 0.003, 0.5917], ["Ga", 0.67, 0.333, 0.5907], ["Ga", 0.838, 0.6664, 0.5912], ["Ga", 0.838, 0.1696, 0.59], ["N", 0.1697, 0.6665, 0.5789], ["N", 0.3383, 0.0014, 0.5793], ["N", 0.1706, 0.1689, 0.578], ["N", 0.3358, 0.5008, 0.5785], ["N", 0.5048, 0.8329, 0.5786], ["N", 0.5019, 0.3336, 0.5777], ["N", 0.6699, 0.667, 0.5788], ["N", 0.8384, 0.0012, 0.5783], ["N", 0.6702, 0.1669, 0.5773], ["N", 0.8372, 0.5, 0.5781], ["N", 0.0049, 0.8326, 0.5779], ["N", 0.0053, 0.3371, 0.5783], ["Ga", 0.1668, 0.6664, 0.5375], ["Ga", 0.3339, 0.0003, 0.5376], ["Ga", 0.1674, 0.1672, 0.5372], ["Ga", 0.3335, 0.4999, 0.5372], ["Ga", 0.5008, 0.8332, 0.5373], ["Ga", 0.4998, 0.3332, 0.537], ["Ga", 0.667, 0.6667, 0.5374], ["Ga", 0.8341, 0.9999, 0.5371], ["Ga", 0.6667, 0.1666, 0.5367], ["Ga", 0.834, 0.5, 0.5371], ["Ga", 0.0008, 0.8333, 0.537], ["Ga", 0.0011, 0.3344, 0.5372], ["N", 0.0, 0.5, 0.5237], ["N", 0.1667, 0.8333, 0.5237], ["N", 0.0, 0.0, 0.5237], ["N", 0.1667, 0.3333, 0.5237], ["N", 0.3333, 0.6667, 0.5237], ["N", 0.3333, 0.1667, 0.5237], ["N", 0.5, 0.5, 0.5237], ["N", 0.6667, 0.8333, 0.5237], ["N", 0.5, 0.0, 0.5237], ["N", 0.6667, 0.3333, 0.5237], ["N", 0.8333, 0.6667, 0.5237], ["N", 0.8333, 0.1667, 0.5237], ["Ga", 0.0, 0.5, 0.4824], ["Ga", 0.1667, 0.8333, 0.4824], ["Ga", 0.0, 0.0, 0.4824], ["Ga", 0.1667, 0.3333, 0.4824], ["Ga", 0.3333, 0.6667, 0.4824], ["Ga", 0.3333, 0.1667, 0.4824], ["Ga", 0.5, 0.5, 0.4824], ["Ga", 0.6667, 0.8333, 0.4824], ["Ga", 0.5, 0.0, 0.4824], ["Ga", 0.6667, 0.3333, 0.4824], ["Ga", 0.8333, 0.6667, 0.4824], ["Ga", 0.8333, 0.1667, 0.4824], ["N", 0.1667, 0.6667, 0.4689], ["N", 0.3333, 1.0, 0.4689], ["N", 0.1667, 0.1667, 0.4689], ["N", 0.3333, 0.5, 0.4689], ["N", 0.5, 0.8333, 0.4689], ["N", 0.5, 0.3333, 0.4689], ["N", 0.6667, 0.6667, 0.4689], ["N", 0.8333, 1.0, 0.4689], ["N", 0.6667, 0.1667, 0.4689], ["N", 0.8333, 0.5, 0.4689], ["N", 0.0, 0.8333, 0.4689], ["N", 1.0, 0.3333, 0.4689], ["Ga", 0.1667, 0.6667, 0.4276], ["Ga", 0.3333, 1.0, 0.4276], ["Ga", 0.1667, 0.1667, 0.4276], ["Ga", 0.3333, 0.5, 0.4276], ["Ga", 0.5, 0.8333, 0.4276], ["Ga", 0.5, 0.3333, 0.4276], ["Ga", 0.6667, 0.6667, 0.4276], ["Ga", 0.8333, 1.0, 0.4276], ["Ga", 0.6667, 0.1667, 0.4276], ["Ga", 0.8333, 0.5, 0.4276], ["Ga", 0.0, 0.8333, 0.4276], ["Ga", 1.0, 0.3333, 0.4276], ["N", 0.0, 0.5, 0.4141], ["N", 0.1667, 0.8333, 0.4141], ["N", 0.0, 0.0, 0.4141], ["N", 0.1667, 0.3333, 0.4141], ["N", 0.3333, 0.6667, 0.4141], ["N", 0.3333, 0.1667, 0.4141], ["N", 0.5, 0.5, 0.4141], ["N", 0.6667, 0.8333, 0.4141], ["N", 0.5, 0.0, 0.4141], ["N", 0.6667, 0.3333, 0.4141], ["N", 0.8333, 0.6667, 0.4141], ["N", 0.8333, 0.1667, 0.4141], ["Ga", 0.0, 0.5, 0.3728], ["Ga", 0.1667, 0.8333, 0.3728], ["Ga", 0.0, 0.0, 0.3728], ["Ga", 0.1667, 0.3333, 0.3728], ["Ga", 0.3333, 0.6667, 0.3728], ["Ga", 0.3333, 0.1667, 0.3728], ["Ga", 0.5, 0.5, 0.3728], ["Ga", 0.6667, 0.8333, 0.3728], ["Ga", 0.5, 0.0, 0.3728], ["Ga", 0.6667, 0.3333, 0.3728], ["Ga", 0.8333, 0.6667, 0.3728], ["Ga", 0.8333, 0.1667, 0.3728], ["N", 0.1667, 0.6667, 0.3593], ["N", 0.3333, 1.0, 0.3593], ["N", 0.1667, 0.1667, 0.3593], ["N", 0.3333, 0.5, 0.3593], ["N", 0.5, 0.8333, 0.3593], ["N", 0.5, 0.3333, 0.3593], ["N", 0.6667, 0.6667, 0.3593], ["N", 0.8333, 1.0, 0.3593], ["N", 0.6667, 0.1667, 0.3593], ["N", 0.8333, 0.5, 0.3593], ["N", 0.0, 0.8333, 0.3593], ["N", 1.0, 0.3333, 0.3593], ["H", 0.3333, 1.0, 0.3378], ["H", 0.1667, 0.1667, 0.3378], ["H", 0.3333, 0.5, 0.3378], ["H", 0.5, 0.8333, 0.3378], ["H", 0.6667, 0.6667, 0.3378], ["H", 0.6667, 0.1667, 0.3378], ["H", 0.8333, 0.5, 0.3378], ["H", 0.0, 0.8333, 0.3378], ["H", 1.0, 0.3333, 0.3378], ["Ga", 0.0089, 0.5051, 0.0008], ["Ga", 0.1705, 0.8401, 0.0017], ["Ga", 0.0009, 0.0029, 0.9997], ["Ga", 0.1679, 0.3308, 0.9982], ["Ga", 0.3353, 0.668, 0.0001], ["Ga", 0.3351, 0.1678, 0.0001], ["Ga", 0.5037, 0.5027, 0.9978], ["Ga", 0.6705, 0.8367, 0.9992], ["Ga", 0.5032, 0.0024, 0.0005], ["Ga", 0.6655, 0.334, 0.0017], ["Ga", 0.8369, 0.6679, 0.9994], ["Ga", 0.8355, 0.1822, 0.0014], ["N", 0.1725, 0.6725, 0.0142], ["N", 0.3385, 0.0048, 0.0141], ["N", 0.168, 0.1665, 0.0136], ["N", 0.3358, 0.5005, 0.012], ["N", 0.5028, 0.833, 0.0134], ["N", 0.4992, 0.3373, 0.0136], ["N", 0.669, 0.6689, 0.0125], ["N", 0.8341, 0.0072, 0.0123], ["N", 0.665, 0.1688, 0.015], ["N", 0.8379, 0.5014, 0.0132], ["N", 0.9998, 0.8361, 0.0134], ["N", 0.009, 0.34, 0.0142], ["Ga", 0.1678, 0.6673, 0.0551], ["Ga", 0.3345, 0.0012, 0.055], ["Ga", 0.1669, 0.1669, 0.0545], ["Ga", 0.3337, 0.4996, 0.0538], ["Ga", 0.5005, 0.833, 0.0546], ["Ga", 0.4994, 0.3341, 0.0547], ["Ga", 0.6665, 0.6666, 0.0541], ["Ga", 0.8333, 0.0008, 0.0542], ["Ga", 0.6662, 0.1666, 0.0554], ["Ga", 0.8342, 0.5004, 0.0546], ["Ga", 0.9996, 0.8337, 0.0547], ["Ga", 0.002, 0.3344, 0.055], ["N", 0.0, 0.5, 0.0683], ["N", 0.1667, 0.8333, 0.0683], ["N", 0.0, 0.0, 0.0683], ["N", 0.1667, 0.3333, 0.0683], ["N", 0.3333, 0.6667, 0.0683], ["N", 0.3333, 0.1667, 0.0683], ["N", 0.5, 0.5, 0.0683], ["N", 0.6667, 0.8333, 0.0683], ["N", 0.5, 0.0, 0.0683], ["N", 0.6667, 0.3333, 0.0683], ["N", 0.8333, 0.6667, 0.0683], ["N", 0.8333, 0.1667, 0.0683], ["Ga", 0.0, 0.5, 0.1096], ["Ga", 0.1667, 0.8333, 0.1096], ["Ga", 0.0, 0.0, 0.1096], ["Ga", 0.1667, 0.3333, 0.1096], ["Ga", 0.3333, 0.6667, 0.1096], ["Ga", 0.3333, 0.1667, 0.1096], ["Ga", 0.5, 0.5, 0.1096], ["Ga", 0.6667, 0.8333, 0.1096], ["Ga", 0.5, 0.0, 0.1096], ["Ga", 0.6667, 0.3333, 0.1096], ["Ga", 0.8333, 0.6667, 0.1096], ["Ga", 0.8333, 0.1667, 0.1096], ["N", 0.1667, 0.6667, 0.1231], ["N", 0.3333, 1.0, 0.1231], ["N", 0.1667, 0.1667, 0.1231], ["N", 0.3333, 0.5, 0.1231], ["N", 0.5, 0.8333, 0.1231], ["N", 0.5, 0.3333, 0.1231], ["N", 0.6667, 0.6667, 0.1231], ["N", 0.8333, 1.0, 0.1231], ["N", 0.6667, 0.1667, 0.1231], ["N", 0.8333, 0.5, 0.1231], ["N", 0.0, 0.8333, 0.1231], ["N", 1.0, 0.3333, 0.1231], ["Ga", 0.1667, 0.6667, 0.1644], ["Ga", 0.3333, 1.0, 0.1644], ["Ga", 0.1667, 0.1667, 0.1644], ["Ga", 0.3333, 0.5, 0.1644], ["Ga", 0.5, 0.8333, 0.1644], ["Ga", 0.5, 0.3333, 0.1644], ["Ga", 0.6667, 0.6667, 0.1644], ["Ga", 0.8333, 1.0, 0.1644], ["Ga", 0.6667, 0.1667, 0.1644], ["Ga", 0.8333, 0.5, 0.1644], ["Ga", 0.0, 0.8333, 0.1644], ["Ga", 1.0, 0.3333, 0.1644], ["N", 0.0, 0.5, 0.1779], ["N", 0.1667, 0.8333, 0.1779], ["N", 0.0, 0.0, 0.1779], ["N", 0.1667, 0.3333, 0.1779], ["N", 0.3333, 0.6667, 0.1779], ["N", 0.3333, 0.1667, 0.1779], ["N", 0.5, 0.5, 0.1779], ["N", 0.6667, 0.8333, 0.1779], ["N", 0.5, 0.0, 0.1779], ["N", 0.6667, 0.3333, 0.1779], ["N", 0.8333, 0.6667, 0.1779], ["N", 0.8333, 0.1667, 0.1779], ["Ga", 0.0, 0.5, 0.2192], ["Ga", 0.1667, 0.8333, 0.2192], ["Ga", 0.0, 0.0, 0.2192], ["Ga", 0.1667, 0.3333, 0.2192], ["Ga", 0.3333, 0.6667, 0.2192], ["Ga", 0.3333, 0.1667, 0.2192], ["Ga", 0.5, 0.5, 0.2192], ["Ga", 0.6667, 0.8333, 0.2192], ["Ga", 0.5, 0.0, 0.2192], ["Ga", 0.6667, 0.3333, 0.2192], ["Ga", 0.8333, 0.6667, 0.2192], ["Ga", 0.8333, 0.1667, 0.2192], ["N", 0.1667, 0.6667, 0.2327], ["N", 0.3333, 1.0, 0.2327], ["N", 0.1667, 0.1667, 0.2327], ["N", 0.3333, 0.5, 0.2327], ["N", 0.5, 0.8333, 0.2327], ["N", 0.5, 0.3333, 0.2327], ["N", 0.6667, 0.6667, 0.2327], ["N", 0.8333, 1.0, 0.2327], ["N", 0.6667, 0.1667, 0.2327], ["N", 0.8333, 0.5, 0.2327], ["N", 0.0, 0.8333, 0.2327], ["N", 1.0, 0.3333, 0.2327], ["H", 0.3333, 1.0, 0.2542], ["H", 0.1667, 0.1667, 0.2542], ["H", 0.3333, 0.5, 0.2542], ["H", 0.5, 0.8333, 0.2542], ["H", 0.6667, 0.6667, 0.2542], ["H", 0.6667, 0.1667, 0.2542], ["H", 0.8333, 0.5, 0.2542], ["H", 0.0, 0.8333, 0.2542], ["H", 1.0, 0.3333, 0.2542], ["O", 0.8524, 0.6731, 0.63], ["Zr", 0.3462, 0.5009, 0.6591], ["O", 0.3317, 0.3011, 0.9145], ["O", 0.5048, 0.8352, 0.8603], ["O", 0.9989, 0.0216, 0.9606], ["O", 0.9934, 0.648, 0.9133], ["Dy", 0.1913, 0.5786, 0.7802], ["O", 0.8215, 0.8004, 0.8984], ["O", 0.544, 0.1834, 0.9099], ["O", 0.1792, 0.8516, 0.9634], ["Dy", 0.8382, 0.1087, 0.8192], ["Zr", 0.9838, 0.7289, 0.7633], ["O", 0.6596, 0.9867, 0.9103], ["O", 0.8058, 0.0824, 0.8661], ["O", 0.4427, 0.0701, 0.7381], ["Zr", 0.9038, 0.8167, 0.8235], ["Zr", 0.7325, 0.0201, 0.6575], ["O", 0.5218, 0.9848, 0.6304], ["Dy", 0.3165, 0.4778, 0.9325], ["O", 0.1733, 0.3369, 0.6316], ["Zr", 0.3061, 0.6736, 0.8711], ["O", 0.5333, 0.2327, 0.6908], ["O", 0.8095, 0.7136, 0.7867], ["O", 0.1857, 0.8173, 0.6314], ["O", 0.4056, 0.5705, 0.8524], ["O", 0.9152, 0.7656, 0.6801], ["O", 0.1228, 0.6788, 0.7456], ["O", 0.3304, 0.7776, 0.9105], ["O", 0.9944, 0.8613, 0.7357], ["O", 0.1959, 0.7388, 0.6811], ["Zr", 0.008, 0.5619, 0.838], ["O", 0.6051, 0.194, 0.8495], ["O", 0.3371, 0.1821, 0.6314], ["O", 0.0828, 0.862, 0.7965], ["O", 0.3852, 0.7777, 0.7854], ["O", 0.3485, 0.2522, 0.8217], ["O", 0.6489, 0.3356, 0.9633], ["Zr", 0.6233, 0.5521, 0.7692], ["O", 0.8497, 0.2922, 0.9058], ["Zr", 0.6035, 0.1066, 0.7121], ["Zr", 0.6877, 0.8629, 0.8793], ["O", 0.6635, 0.5128, 0.6734], ["O", 0.1013, 0.4197, 0.7416], ["O", 0.2045, 0.5833, 0.8292], ["Dy", 0.3582, 0.2045, 0.7233], ["O", 0.5145, 0.9833, 0.9624], ["Zr", 0.0582, 0.2369, 0.7632], ["O", 0.2109, 0.393, 0.7897], ["O", 0.0031, 0.073, 0.7997], ["O", 0.6715, 0.484, 0.9159], ["Zr", 0.5174, 0.3275, 0.6536], ["Zr", 0.0198, 0.2973, 0.881], ["O", 0.035, 0.5345, 0.9617], ["Zr", 0.3606, 0.8319, 0.6529], ["Zr", 0.6976, 0.6613, 0.9324], ["Zr", 0.0245, 0.8111, 0.8839], ["O", 0.3442, 0.3346, 0.6768], ["O", 0.9448, 0.5021, 0.6867], ["Zr", 0.7282, 0.709, 0.6597], ["O", 0.3352, 0.1691, 0.9606], ["Dy", 0.7264, 0.4434, 0.7102], ["O", 0.7445, 0.2787, 0.7346], ["O", 0.1757, 0.3178, 0.9596], ["Zr", 0.009, 0.6739, 0.6579], ["Zr", 0.5024, 0.8403, 0.9378], ["O", 0.1562, 0.4502, 0.6788], ["Zr", 0.1596, 0.7094, 0.9386], ["Zr", 0.2946, 0.4069, 0.8274], ["Zr", 0.1474, 0.5753, 0.7124], ["Zr", 0.5025, 0.305, 0.9338], ["Zr", 0.1525, 0.1565, 0.6544], ["O", 0.8927, 0.6607, 0.8467], ["O", 0.7421, 0.8393, 0.8384], ["O", 0.4919, 0.5553, 0.7975], ["O", 0.1446, 0.9615, 0.9098], ["O", 0.7032, 0.8491, 0.6314], ["O", 0.2176, 0.1673, 0.7615], ["O", 0.7578, 0.8844, 0.6874], ["O", 0.3333, 0.6681, 0.9595], ["O", 0.5447, 0.7016, 0.9101], ["O", 0.3773, 0.0527, 0.7971], ["Dy", 0.5262, 0.7501, 0.8171], ["O", 0.3443, 0.667, 0.6321], ["O", 0.5221, 0.6593, 0.6764], ["O", 0.5352, 0.931, 0.6823], ["O", 0.6634, 0.4148, 0.7966], ["O", 0.3512, 0.6607, 0.7187], ["O", 0.1606, 0.0713, 0.6925], ["O", 0.117, 0.2797, 0.8477], ["O", 0.6768, 0.8382, 0.9586], ["O", 0.9935, 0.4985, 0.6324], ["O", 0.9154, 0.2676, 0.785], ["O", 0.0396, 0.0031, 0.6289], ["Zr", 0.9596, 0.3347, 0.6608], ["O", 0.056, 0.9399, 0.8503], ["Zr", 0.5015, 0.978, 0.7746], ["O", 0.6512, 0.322, 0.6285], ["Zr", 0.1655, 0.1218, 0.9334], ["O", 0.841, 0.1818, 0.6287], ["O", 0.7674, 0.1967, 0.6804], ["O", 0.9789, 0.5485, 0.7946], ["O", 0.826, 0.6561, 0.9607], ["O", 0.8172, 0.5399, 0.7501], ["Zr", 0.9612, 0.9678, 0.7069], ["Dy", 0.8396, 0.4383, 0.9377], ["Dy", 0.8505, 0.0798, 0.9409], ["O", 0.6446, 0.1817, 0.7896], ["O", 0.6356, 0.6904, 0.7388], ["O", 0.8417, 0.2322, 0.9641], ["O", 0.5363, 0.3982, 0.7386], ["O", 0.494, 0.4932, 0.6307], ["O", 0.5098, 0.5082, 0.9571], ["O", 0.9567, 0.1055, 0.7321], ["Zr", 0.5285, 0.2333, 0.8162], ["O", 0.6462, 0.9576, 0.7988], ["O", 0.9647, 0.138, 0.6697], ["Zr", 0.6733, 0.1587, 0.8859], ["O", 0.5988, 0.9531, 0.7379], ["Zr", 0.5563, 0.7737, 0.7146], ["Zr", 0.1957, 0.0756, 0.7989], ["Zr", 0.8013, 0.3639, 0.7742], ["O", 0.9218, 0.37, 0.8515], ["O", 0.0253, 0.1642, 0.9104], ["O", 0.1838, 0.4871, 0.8952], ["O", 0.1463, 0.7217, 0.8651]]}, "structure_after_r2scan": {"lattice_angstrom": [[9.567, 5.524, 0.0], [-9.567, 5.524, 0.0], [0.0, 0.0, 47.398]], "sites_fractional": [["Ga", 0.9966, 0.4953, 0.5935], ["Ga", 0.1642, 0.8297, 0.5921], ["Ga", 0.9999, 0.9953, 0.5915], ["Ga", 0.1656, 0.3296, 0.5918], ["Ga", 0.332, 0.6628, 0.5918], ["Ga", 0.3315, 0.164, 0.5922], ["Ga", 0.498, 0.4958, 0.5919], ["Ga", 0.668, 0.8304, 0.5917], ["Ga", 0.5032, 0.9979, 0.5919], ["Ga", 0.6651, 0.329, 0.5915], ["Ga", 0.8321, 0.6617, 0.5912], ["Ga", 0.833, 0.1649, 0.5906], ["N", 0.1647, 0.662, 0.5791], ["N", 0.3336, 0.9967, 0.5796], ["N", 0.1662, 0.1646, 0.578], ["N", 0.332, 0.4976, 0.5787], ["N", 0.4996, 0.8286, 0.5786], ["N", 0.4977, 0.3304, 0.5781], ["N", 0.6652, 0.6628, 0.5786], ["N", 0.8336, 0.9975, 0.5783], ["N", 0.6656, 0.1631, 0.5777], ["N", 0.8326, 0.4955, 0.5784], ["N", 0.9994, 0.8285, 0.578], ["N", 0.0005, 0.3325, 0.5788], ["Ga", 0.166, 0.6657, 0.5376], ["Ga", 0.3335, 0.9998, 0.5377], ["Ga", 0.1669, 0.1667, 0.5372], ["Ga", 0.3332, 0.4997, 0.5373], ["Ga", 0.5, 0.8327, 0.5373], ["Ga", 0.4996, 0.333, 0.5373], ["Ga", 0.6664, 0.6661, 0.5373], ["Ga", 0.8336, 0.9997, 0.5372], ["Ga", 0.6662, 0.1663, 0.5369], ["Ga", 0.8335, 0.4993, 0.5373], ["Ga", 0.0001, 0.8328, 0.5371], ["Ga", 0.0004, 0.3339, 0.5374], ["N", 0.0, 0.5, 0.5237], ["N", 0.1667, 0.8333, 0.5237], ["N", 0.0, 0.0, 0.5237], ["N", 0.1667, 0.3333, 0.5237], ["N", 0.3333, 0.6667, 0.5237], ["N", 0.3333, 0.1667, 0.5237], ["N", 0.5, 0.5, 0.5237], ["N", 0.6667, 0.8333, 0.5237], ["N", 0.5, 0.0, 0.5237], ["N", 0.6667, 0.3333, 0.5237], ["N", 0.8333, 0.6667, 0.5237], ["N", 0.8333, 0.1667, 0.5237], ["Ga", 0.0, 0.5, 0.4824], ["Ga", 0.1667, 0.8333, 0.4824], ["Ga", 0.0, 0.0, 0.4824], ["Ga", 0.1667, 0.3333, 0.4824], ["Ga", 0.3333, 0.6667, 0.4824], ["Ga", 0.3333, 0.1667, 0.4824], ["Ga", 0.5, 0.5, 0.4824], ["Ga", 0.6667, 0.8333, 0.4824], ["Ga", 0.5, 0.0, 0.4824], ["Ga", 0.6667, 0.3333, 0.4824], ["Ga", 0.8333, 0.6667, 0.4824], ["Ga", 0.8333, 0.1667, 0.4824], ["N", 0.1667, 0.6667, 0.4689], ["N", 0.3333, 1.0, 0.4689], ["N", 0.1667, 0.1667, 0.4689], ["N", 0.3333, 0.5, 0.4689], ["N", 0.5, 0.8333, 0.4689], ["N", 0.5, 0.3333, 0.4689], ["N", 0.6667, 0.6667, 0.4689], ["N", 0.8333, 1.0, 0.4689], ["N", 0.6667, 0.1667, 0.4689], ["N", 0.8333, 0.5, 0.4689], ["N", 0.0, 0.8333, 0.4689], ["N", 1.0, 0.3333, 0.4689], ["Ga", 0.1667, 0.6667, 0.4276], ["Ga", 0.3333, 1.0, 0.4276], ["Ga", 0.1667, 0.1667, 0.4276], ["Ga", 0.3333, 0.5, 0.4276], ["Ga", 0.5, 0.8333, 0.4276], ["Ga", 0.5, 0.3333, 0.4276], ["Ga", 0.6667, 0.6667, 0.4276], ["Ga", 0.8333, 1.0, 0.4276], ["Ga", 0.6667, 0.1667, 0.4276], ["Ga", 0.8333, 0.5, 0.4276], ["Ga", 0.0, 0.8333, 0.4276], ["Ga", 1.0, 0.3333, 0.4276], ["N", 0.0, 0.5, 0.4141], ["N", 0.1667, 0.8333, 0.4141], ["N", 0.0, 0.0, 0.4141], ["N", 0.1667, 0.3333, 0.4141], ["N", 0.3333, 0.6667, 0.4141], ["N", 0.3333, 0.1667, 0.4141], ["N", 0.5, 0.5, 0.4141], ["N", 0.6667, 0.8333, 0.4141], ["N", 0.5, 0.0, 0.4141], ["N", 0.6667, 0.3333, 0.4141], ["N", 0.8333, 0.6667, 0.4141], ["N", 0.8333, 0.1667, 0.4141], ["Ga", 0.0, 0.5, 0.3728], ["Ga", 0.1667, 0.8333, 0.3728], ["Ga", 0.0, 0.0, 0.3728], ["Ga", 0.1667, 0.3333, 0.3728], ["Ga", 0.3333, 0.6667, 0.3728], ["Ga", 0.3333, 0.1667, 0.3728], ["Ga", 0.5, 0.5, 0.3728], ["Ga", 0.6667, 0.8333, 0.3728], ["Ga", 0.5, 0.0, 0.3728], ["Ga", 0.6667, 0.3333, 0.3728], ["Ga", 0.8333, 0.6667, 0.3728], ["Ga", 0.8333, 0.1667, 0.3728], ["N", 0.1667, 0.6667, 0.3593], ["N", 0.3333, 1.0, 0.3593], ["N", 0.1667, 0.1667, 0.3593], ["N", 0.3333, 0.5, 0.3593], ["N", 0.5, 0.8333, 0.3593], ["N", 0.5, 0.3333, 0.3593], ["N", 0.6667, 0.6667, 0.3593], ["N", 0.8333, 1.0, 0.3593], ["N", 0.6667, 0.1667, 0.3593], ["N", 0.8333, 0.5, 0.3593], ["N", 0.0, 0.8333, 0.3593], ["N", 1.0, 0.3333, 0.3593], ["H", 0.3333, 1.0, 0.3378], ["H", 0.1667, 0.1667, 0.3378], ["H", 0.3333, 0.5, 0.3378], ["H", 0.5, 0.8333, 0.3378], ["H", 0.6667, 0.6667, 0.3378], ["H", 0.6667, 0.1667, 0.3378], ["H", 0.8333, 0.5, 0.3378], ["H", 0.0, 0.8333, 0.3378], ["H", 1.0, 0.3333, 0.3378], ["Ga", 0.0052, 0.5045, 0.0006], ["Ga", 0.1684, 0.84, 0.0015], ["Ga", 0.9995, 0.0042, 0.9993], ["Ga", 0.1672, 0.3321, 0.9982], ["Ga", 0.3334, 0.6686, 0.9998], ["Ga", 0.3346, 0.1686, 0.0001], ["Ga", 0.5022, 0.5037, 0.998], ["Ga", 0.6686, 0.838, 0.9988], ["Ga", 0.501, 0.0031, 0.0003], ["Ga", 0.6654, 0.336, 0.0022], ["Ga", 0.8355, 0.6703, 0.0001], ["Ga", 0.8337, 0.1799, 0.0013], ["N", 0.17, 0.672, 0.0139], ["N", 0.3364, 0.0047, 0.014], ["N", 0.1674, 0.1675, 0.0133], ["N", 0.3346, 0.5016, 0.0121], ["N", 0.5012, 0.8341, 0.0132], ["N", 0.4981, 0.3381, 0.0137], ["N", 0.6666, 0.6703, 0.0127], ["N", 0.8328, 0.0066, 0.0125], ["N", 0.6636, 0.1691, 0.0149], ["N", 0.837, 0.5037, 0.0136], ["N", 0.9997, 0.8384, 0.0136], ["N", 0.007, 0.3399, 0.0139], ["Ga", 0.1674, 0.6673, 0.0549], ["Ga", 0.3343, 0.0011, 0.0549], ["Ga", 0.1667, 0.1669, 0.0543], ["Ga", 0.3335, 0.4998, 0.0538], ["Ga", 0.5003, 0.8332, 0.0544], ["Ga", 0.499, 0.3342, 0.0547], ["Ga", 0.666, 0.6669, 0.0541], ["Ga", 0.8331, 0.0005, 0.0542], ["Ga", 0.6659, 0.1665, 0.0553], ["Ga", 0.8343, 0.5008, 0.0547], ["Ga", 0.9997, 0.8342, 0.0547], ["Ga", 0.0019, 0.3345, 0.0548], ["N", 0.0, 0.5, 0.0683], ["N", 0.1667, 0.8333, 0.0683], ["N", 0.0, 0.0, 0.0683], ["N", 0.1667, 0.3333, 0.0683], ["N", 0.3333, 0.6667, 0.0683], ["N", 0.3333, 0.1667, 0.0683], ["N", 0.5, 0.5, 0.0683], ["N", 0.6667, 0.8333, 0.0683], ["N", 0.5, 0.0, 0.0683], ["N", 0.6667, 0.3333, 0.0683], ["N", 0.8333, 0.6667, 0.0683], ["N", 0.8333, 0.1667, 0.0683], ["Ga", 0.0, 0.5, 0.1096], ["Ga", 0.1667, 0.8333, 0.1096], ["Ga", 0.0, 0.0, 0.1096], ["Ga", 0.1667, 0.3333, 0.1096], ["Ga", 0.3333, 0.6667, 0.1096], ["Ga", 0.3333, 0.1667, 0.1096], ["Ga", 0.5, 0.5, 0.1096], ["Ga", 0.6667, 0.8333, 0.1096], ["Ga", 0.5, 0.0, 0.1096], ["Ga", 0.6667, 0.3333, 0.1096], ["Ga", 0.8333, 0.6667, 0.1096], ["Ga", 0.8333, 0.1667, 0.1096], ["N", 0.1667, 0.6667, 0.1231], ["N", 0.3333, 1.0, 0.1231], ["N", 0.1667, 0.1667, 0.1231], ["N", 0.3333, 0.5, 0.1231], ["N", 0.5, 0.8333, 0.1231], ["N", 0.5, 0.3333, 0.1231], ["N", 0.6667, 0.6667, 0.1231], ["N", 0.8333, 1.0, 0.1231], ["N", 0.6667, 0.1667, 0.1231], ["N", 0.8333, 0.5, 0.1231], ["N", 0.0, 0.8333, 0.1231], ["N", 1.0, 0.3333, 0.1231], ["Ga", 0.1667, 0.6667, 0.1644], ["Ga", 0.3333, 1.0, 0.1644], ["Ga", 0.1667, 0.1667, 0.1644], ["Ga", 0.3333, 0.5, 0.1644], ["Ga", 0.5, 0.8333, 0.1644], ["Ga", 0.5, 0.3333, 0.1644], ["Ga", 0.6667, 0.6667, 0.1644], ["Ga", 0.8333, 1.0, 0.1644], ["Ga", 0.6667, 0.1667, 0.1644], ["Ga", 0.8333, 0.5, 0.1644], ["Ga", 0.0, 0.8333, 0.1644], ["Ga", 1.0, 0.3333, 0.1644], ["N", 0.0, 0.5, 0.1779], ["N", 0.1667, 0.8333, 0.1779], ["N", 0.0, 0.0, 0.1779], ["N", 0.1667, 0.3333, 0.1779], ["N", 0.3333, 0.6667, 0.1779], ["N", 0.3333, 0.1667, 0.1779], ["N", 0.5, 0.5, 0.1779], ["N", 0.6667, 0.8333, 0.1779], ["N", 0.5, 0.0, 0.1779], ["N", 0.6667, 0.3333, 0.1779], ["N", 0.8333, 0.6667, 0.1779], ["N", 0.8333, 0.1667, 0.1779], ["Ga", 0.0, 0.5, 0.2192], ["Ga", 0.1667, 0.8333, 0.2192], ["Ga", 0.0, 0.0, 0.2192], ["Ga", 0.1667, 0.3333, 0.2192], ["Ga", 0.3333, 0.6667, 0.2192], ["Ga", 0.3333, 0.1667, 0.2192], ["Ga", 0.5, 0.5, 0.2192], ["Ga", 0.6667, 0.8333, 0.2192], ["Ga", 0.5, 0.0, 0.2192], ["Ga", 0.6667, 0.3333, 0.2192], ["Ga", 0.8333, 0.6667, 0.2192], ["Ga", 0.8333, 0.1667, 0.2192], ["N", 0.1667, 0.6667, 0.2327], ["N", 0.3333, 1.0, 0.2327], ["N", 0.1667, 0.1667, 0.2327], ["N", 0.3333, 0.5, 0.2327], ["N", 0.5, 0.8333, 0.2327], ["N", 0.5, 0.3333, 0.2327], ["N", 0.6667, 0.6667, 0.2327], ["N", 0.8333, 1.0, 0.2327], ["N", 0.6667, 0.1667, 0.2327], ["N", 0.8333, 0.5, 0.2327], ["N", 0.0, 0.8333, 0.2327], ["N", 1.0, 0.3333, 0.2327], ["H", 0.3333, 1.0, 0.2542], ["H", 0.1667, 0.1667, 0.2542], ["H", 0.3333, 0.5, 0.2542], ["H", 0.5, 0.8333, 0.2542], ["H", 0.6667, 0.6667, 0.2542], ["H", 0.6667, 0.1667, 0.2542], ["H", 0.8333, 0.5, 0.2542], ["H", 0.0, 0.8333, 0.2542], ["H", 1.0, 0.3333, 0.2542], ["O", 0.8338, 0.6587, 0.63], ["Zr", 0.327, 0.4895, 0.6592], ["O", 0.334, 0.3019, 0.9148], ["O", 0.4871, 0.8189, 0.859], ["O", 0.9974, 0.0276, 0.9604], ["O", 0.9811, 0.644, 0.9132], ["Dy", 0.1602, 0.5641, 0.7816], ["O", 0.8156, 0.8059, 0.8984], ["O", 0.5918, 0.2236, 0.9113], ["O", 0.172, 0.8479, 0.9631], ["Dy", 0.8174, 0.0809, 0.8183], ["Zr", 0.9543, 0.7145, 0.762], ["O", 0.6459, 0.9855, 0.9086], ["O", 0.7956, 0.0712, 0.8652], ["O", 0.4173, 0.0516, 0.738], ["Zr", 0.8816, 0.7954, 0.8234], ["Zr", 0.6959, 0.0022, 0.6559], ["O", 0.5111, 0.9726, 0.6309], ["Dy", 0.3165, 0.4807, 0.9319], ["O", 0.1681, 0.3309, 0.6313], ["Zr", 0.2861, 0.6638, 0.87], ["O", 0.5144, 0.2186, 0.6907], ["O", 0.7816, 0.6938, 0.787], ["O", 0.1665, 0.808, 0.6315], ["O", 0.3813, 0.5565, 0.8507], ["O", 0.8945, 0.7543, 0.6796], ["O", 0.0967, 0.6652, 0.7463], ["O", 0.3165, 0.7663, 0.9099], ["O", 0.9598, 0.8464, 0.7352], ["O", 0.1741, 0.724, 0.6811], ["Zr", 0.9771, 0.5418, 0.8401], ["O", 0.577, 0.1742, 0.8498], ["O", 0.3265, 0.1738, 0.6313], ["O", 0.0552, 0.8408, 0.7956], ["O", 0.3602, 0.7577, 0.7872], ["O", 0.3218, 0.2312, 0.8214], ["O", 0.6529, 0.3465, 0.9643], ["Zr", 0.5977, 0.5294, 0.7691], ["O", 0.861, 0.2698, 0.9089], ["Zr", 0.5795, 0.0887, 0.7124], ["Zr", 0.6708, 0.8549, 0.879], ["O", 0.6475, 0.5015, 0.6744], ["O", 0.0704, 0.4061, 0.7422], ["O", 0.1681, 0.5599, 0.8305], ["Dy", 0.3347, 0.1858, 0.7232], ["O", 0.501, 0.9818, 0.962], ["Zr", 0.0367, 0.2227, 0.7632], ["O", 0.189, 0.3831, 0.7886], ["O", 0.9813, 0.0553, 0.7982], ["O", 0.6719, 0.4945, 0.9167], ["Zr", 0.5041, 0.3193, 0.6539], ["Zr", 0.0199, 0.2894, 0.8811], ["O", 0.0227, 0.5288, 0.9613], ["Zr", 0.3354, 0.8198, 0.6532], ["Zr", 0.6982, 0.67, 0.9331], ["Zr", 0.0126, 0.8081, 0.8841], ["O", 0.3292, 0.3248, 0.6768], ["O", 0.9225, 0.4866, 0.6874], ["Zr", 0.7067, 0.6954, 0.6593], ["O", 0.3379, 0.1706, 0.9606], ["Dy", 0.7052, 0.4242, 0.7106], ["O", 0.7187, 0.2584, 0.7351], ["O", 0.1786, 0.322, 0.9596], ["Zr", 0.9862, 0.6579, 0.658], ["Zr", 0.4932, 0.8424, 0.9371], ["O", 0.1399, 0.4415, 0.6791], ["Zr", 0.1472, 0.7033, 0.9384], ["Zr", 0.276, 0.3917, 0.8256], ["Zr", 0.1252, 0.5615, 0.7131], ["Zr", 0.5077, 0.3163, 0.9343], ["Zr", 0.1411, 0.148, 0.6544], ["O", 0.869, 0.6464, 0.8485], ["O", 0.7267, 0.8303, 0.8377], ["O", 0.4674, 0.5315, 0.7979], ["O", 0.1388, 0.9576, 0.9094], ["O", 0.6862, 0.837, 0.631], ["O", 0.1972, 0.1536, 0.7617], ["O", 0.7353, 0.8758, 0.6866], ["O", 0.3285, 0.6672, 0.9595], ["O", 0.5381, 0.701, 0.9105], ["O", 0.3496, 0.0295, 0.7973], ["Dy", 0.5106, 0.7326, 0.8164], ["O", 0.3293, 0.6596, 0.6326], ["O", 0.5031, 0.6452, 0.677], ["O", 0.5061, 0.9138, 0.6826], ["O", 0.6371, 0.3932, 0.7969], ["O", 0.3284, 0.647, 0.72], ["O", 0.1434, 0.0564, 0.6922], ["O", 0.0935, 0.2659, 0.8451], ["O", 0.6703, 0.8448, 0.9583], ["O", 0.9804, 0.4874, 0.633], ["O", 0.8904, 0.2472, 0.7858], ["O", 0.0233, 0.9963, 0.6292], ["Zr", 0.9397, 0.3167, 0.6619], ["O", 0.0402, 0.9267, 0.8484], ["Zr", 0.4758, 0.957, 0.7747], ["O", 0.64, 0.3134, 0.6293], ["Zr", 0.167, 0.121, 0.9338], ["O", 0.8237, 0.168, 0.6293], ["O", 0.7467, 0.1753, 0.681], ["O", 0.9467, 0.5249, 0.7968], ["O", 0.8253, 0.6752, 0.9618], ["O", 0.7913, 0.5199, 0.7507], ["Zr", 0.9402, 0.9598, 0.7053], ["Dy", 0.8303, 0.4188, 0.9357], ["Dy", 0.847, 0.0824, 0.9382], ["O", 0.6167, 0.16, 0.7897], ["O", 0.6061, 0.6702, 0.7398], ["O", 0.8342, 0.2246, 0.9642], ["O", 0.5134, 0.3776, 0.7387], ["O", 0.4887, 0.4917, 0.6313], ["O", 0.5072, 0.5094, 0.9574], ["O", 0.9374, 0.0935, 0.7317], ["Zr", 0.5012, 0.2113, 0.8162], ["O", 0.6248, 0.9383, 0.7973], ["O", 0.9632, 0.1405, 0.6709], ["Zr", 0.6868, 0.1707, 0.8829], ["O", 0.5735, 0.9347, 0.7379], ["Zr", 0.5333, 0.7568, 0.715], ["Zr", 0.1709, 0.0548, 0.7986], ["Zr", 0.7757, 0.343, 0.7748], ["O", 0.8822, 0.3529, 0.8577], ["O", 0.0323, 0.161, 0.9093], ["O", 0.1771, 0.4797, 0.8947], ["O", 0.1252, 0.7108, 0.8648]]}, "definitions": "The barrier for holes is the channel's valence edge less the insulator's, and that for electrons is the insulator's conduction edge less the channel's. By our own rule, the glass's valence edge passes over one filled level for every 20 anions, which in oxides usually puts it 0.2 to 0.7 eV under the highest, and with nitrogen can put it further. Its conduction edge passes over up to as many empty levels that are spread over fewer than ten atoms.", "run_times": ["r²SCAN and HSE06 on the channel's crystal in our DFT code (4 atoms): 11 s on 16 vCPUs (Intel Xeon).", "melt, quench and vibrations of the glass with PET-MAD, 6 runs (87 atoms): 857 to 2,019 s each on 4 vCPUs (AMD EPYC, Intel Xeon).", "r²SCAN relaxation of the glass in our DFT code, 6 runs (87 atoms): 115 to 360 s each on 16 vCPUs (AMD EPYC, Intel Xeon).", "levels of the glass in our DFT code, once with HSE06 and twice with dielectric-dependent PBE0, 6 runs (87 atoms): 137 to 393 s each on 16 vCPUs (AMD EPYC, Intel Xeon).", "melt and quench of the insulator on the channel with PET-MAD, 10 runs (293 atoms): 800 to 1,770 s each on 16 vCPUs (AMD EPYC, Intel Xeon).", "r²SCAN relaxation of the stack in our DFT code, 10 runs (383 atoms): 361 to 1,675 s each on 16 vCPUs (AMD EPYC, Intel Xeon)."]}